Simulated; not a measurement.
{"formula": "InGaF4", "space_group": "Cmcm", "property": "electric field gradients and quadrupole couplings", "method": {"name": "r²SCAN", "program": "dft", "known_error": "In our tests on 74 crystals, 83 quadrupole couplings of various elements lay typically 10% from the measured ones, and within 25% four times in five, though small ones can be far off."}, "notes": ["The gradients are for atoms at rest. Vzz is the tensor's principal value of largest size. A coupling is the size of eQVzz/h, for the isotope's tabulated quadrupole moment Q (Stone, IAEA, INDC(NDS)-0833, 2021). A site's number counts its element's sites in the structure's order.", "Spin–orbit coupling is left out, which can move the gradients at and beside In. In our tests it moved some heavy elements' by next to nothing, and Bi's in Bi₂Se₃ by over half.", "The remaining notes are on the crystal's structure and ground state.", "The gap of a halide in r²SCAN is typically 25 to 35% too narrow, by our tests."], "structure": {"cell": {"a": 3.829, "b": 13.172, "c": 7.503}, "sites": [["In", "4c", 0, 0.2729, 0.25], ["Ga", "4a", 0, 0, 0], ["F", "4b", 0, 0.5, 0], ["F", "4c", 0, 0.0336, 0.25], ["F", "8f", 0, 0.1372, 0.5527]], "relaxed_in": "r²SCAN", "starting_structure": "a calculated one, made by putting other elements into a structure from the Materials Project or the Crystallography Open Database and relaxing it with the learned potential PET-OMat"}, "values": {"sites": {"In": {"Vzz_1e21_V_per_m2": 1.36, "asymmetry": 0.46, "isotope": "115In", "quadrupole_coupling_size_MHz": 25.4, "highest_NQR_line_MHz": 4.15}, "Ga": {"Vzz_1e21_V_per_m2": -6.33, "asymmetry": 0.02, "Vzz_axis": "towards a neighbouring F", "isotope": "69Ga", "quadrupole_coupling_size_MHz": 26.2, "highest_NQR_line_MHz": 13.1}, "F1": {"Vzz_1e21_V_per_m2": 15.0, "asymmetry": 0.05}, "F2": {"Vzz_1e21_V_per_m2": 13.8, "asymmetry": 0.13}, "F3": {"Vzz_1e21_V_per_m2": 9.93, "asymmetry": 0.12}}}, "ground_state": {"method": "r²SCAN", "program": "dft", "energy_above_hull_meV_per_atom": 29, "magnetic_order": "none"}, "notes_on_the_results": {"notes": ["Among the atoms of Ga, Vzz lies along 2 different directions.", "By Löwdin's projections, Ga's p orbital along the axis of Vzz holds 0.39 electrons, and the two across it 0.36 each on average. These counts move charge from anions to cations, so they compare only between sites with like neighbours, and to about 0.03 electron. In our tests an imbalance of under 0.2 electron followed the gradient poorly.", "The remaining notes are on the crystal's structure and ground state.", "The crystal lies 29 meV per atom above another structure of this formula, one from OQMD in space group C2/c."]}, "run_times": {"this_property": ["r²SCAN single point with electric field gradients (12 atoms, 240 k-points): 13 s on 4 vCPUs (AMD EPYC).", "r²SCAN single point (12 atoms, 240 k-points): 14 s on 4 vCPUs (AMD EPYC).", "Together these used 1.8 vCPU-minutes."]}}